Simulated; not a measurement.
{"series": "The resistivity of foreign atoms on the Ru site 4c (number 2) of Ru2Si", "what_changes": "the foreign element", "about": "These values are gathered from the members' own records, and the series may have further members that aren't given here. A pair of members is compared in the methods that have both. The methods disagree on it if two put it in opposite orders, each by more than any stated margin, and it's otherwise too close to tell if one is within that margin. Signs are counted likewise. A percentage is null where the mean size is within the margin. Agreement between methods doesn't show that they're right.", "quantities": [{"quantity": "the added resistivity in the dilute limit, in µΩ·cm per at.%, as a mean over directions", "methods_and_checks": ["The cold residual resistivity of a lone relaxed defect, by plane-wave PAW DFT, with no spin–orbit coupling. This method passed its lab check on elemental metals. The main method differed from the measured residual resistivities of 67 solutes and vacancies, in 12 elemental metals, by 30% on average, where our limit for passing is 35%. The 6 vacancies were off by a factor of 1.6 on average (5 too high), and the 12 solutes in cobalt by a factor of 1.6 on average (11 too low). The worst was a magnetic solute, too low by a factor of 4.9 in r²SCAN, but within a quarter in three other functionals. The main method differed from 6 less certain values, among them Ru's only two, by a factor of 2.3 on average. We found no measurement for Rh, Ir or a compound."], "members": [{"member": "C in a hole 2.1 Å from a vacancy on the Ru site 4c (number 2)", "note": "In r²SCAN it's only metastable, since the same atoms are 0.19 eV lower as a pair: C in another hole 3.8 Å from a vacancy on the Ru site 4c (number 2).", "r²SCAN": 62.2, "PBEsol": 61.2, "RPBE": 62.2, "LAK": 63.7}, {"member": "N in a hole 2.1 Å from a vacancy on the Ru site 4c (number 2)", "r²SCAN": 67.5, "PBEsol": 66.5, "RPBE": 67.6, "LAK": 69.1}, {"member": "O bound to a vacancy on the Ru site 4c (number 2)", "r²SCAN": 56.7, "PBEsol": 55.6, "RPBE": 56.4, "LAK": 58.6}, {"member": "Cl", "r²SCAN": 66.3, "PBEsol": 65.1, "RPBE": 66.0, "LAK": 67.8}], "agreement": {"margin": 0.1, "all methods": {"on_each_member's_sign": {"agree": 4, "disagree": 0}, "on_each_pair's_order": {"agree": 6, "disagree": 0}}, "PBEsol against r²SCAN": {"on_each_member's_sign": {"agree": 4, "disagree": 0}, "on_each_pair's_order": {"agree": 6, "disagree": 0}, "mean_difference": -1.08, "mean_absolute_difference_as_percent_of_the_mean_size": 1.7, "mean_absolute_difference_in_changes_between_members_as_percent_of_their_mean_size": 1.9}, "RPBE against r²SCAN": {"on_each_member's_sign": {"agree": 4, "disagree": 0}, "on_each_pair's_order": {"agree": 6, "disagree": 0}, "mean_difference": -0.125, "mean_absolute_difference_as_percent_of_the_mean_size": 0.3, "mean_absolute_difference_in_changes_between_members_as_percent_of_their_mean_size": 4.1}, "LAK against r²SCAN": {"on_each_member's_sign": {"agree": 4, "disagree": 0}, "on_each_pair's_order": {"agree": 6, "disagree": 0}, "mean_difference": 1.62, "mean_absolute_difference_as_percent_of_the_mean_size": 2.6, "mean_absolute_difference_in_changes_between_members_as_percent_of_their_mean_size": 3.6}}}]}